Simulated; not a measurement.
{"formula": "BaSrMn2O5", "space_group": "P4/mmm", "property": "magnetocrystalline anisotropy and orbital moments", "method": {"name": "r²SCAN with spin–orbit coupling, in the projected form, by second variation", "program": "dft", "known_error": "Our tests hardly cover such a crystal, and so don't give its error. r²SCAN has no unique form for spins that can tilt. On 60 random magnets with small cells, in the DFT code but with older PAW data and coarser k-meshes, the spin–orbit part in its multicollinear form, which we trust less, differed from the projected form's by a median of 21%, and had the other sign for 6. In the projected form, second variation came within 10% of self-consistent runs for 56 of the 58 of those that had both."}, "notes": ["These values belong to the calculated collinear order, which may well not be the real one, and another order would have others.", "Spin–orbit coupling is added to the collinear state by second variation. In r²SCAN the spin moments within atomic spheres are Mn ±3.05 μB. This calculation leaves out the U, so its moments and gap differ from the ground state's. Without spin–orbit coupling, and on a rough k-mesh, the gap is about 1.2 eV.", "None of the insulators with first-row d³ or high-spin d⁵ ions that we set against measurement had a measured anisotropy over 0.3 meV per magnetic atom. Where the calculated one was larger, PBE and r²SCAN have differed by as much as a factor of two or three.", "The anisotropy is for 0 K, and includes the dipolar energy. We haven't tested the orbital moments against measurements.", "The remaining notes are on the crystal's structure and ground state.", "In our tests on oxides, the gap in r²SCAN with a U missed measured ones by 0.5 eV on average, and was about as often too wide as too narrow.", "r²SCAN+U can choose the wrong magnetic order, or give one to a crystal that really has none."], "caution": "Some of these results are doubtful; see the notes after them.", "structure": {"cell": {"a": 3.866, "c": 7.925}, "sites": [["Ba", "1a", 0, 0, 0], ["Sr", "1b", 0, 0, 0.5], ["Mn", "2h", 0.5, 0.5, 0.2542], ["O", "1c", 0.5, 0.5, 0], ["O", "4i", 0, 0.5, 0.2871]], "relaxed_in": "r²SCAN+U (U = 1.7 eV on Mn)", "starting_structure": "a calculated one from the Alexandria database"}, "values": {"anisotropy_constant_MJ_per_m3": 1.44, "anisotropy_energy_meV_per_magnetic_atom": 0.53, "easy_axis": "c", "direction_is_clear_of_the_known_error": null, "orbital_moments_μB": {"spins along c": {"Mn": -0.022}, "spins along a": {"Mn": -0.001}}}, "ground_state": {"method": "r²SCAN+U", "program": "dft", "energy_above_hull_meV_per_atom": 29, "magnetic_order": "antiferromagnetic"}, "notes_on_the_results": {"notes": ["In the calculated order, spins are opposed in all of the Mn–Mn pairs at 3.87 Å and in all at 3.90 Å. The real crystal's pattern can be another.", "These values may be far off, even in sign, since it is an insulator whose Mn has 4 of one spin's d orbitals, and none of the other's, over 80% full.", "The easy axis comes out as c. Spins at right angles to it, along a, cost 0.53 meV per magnetic atom more, so K = 1.44 MJ/m³.", "In meV per magnetic atom, the energy along a less that along c is made of +0.54 from spin–orbit coupling in second variation and +0.00 from the dipolar fields between the atoms (without a sample's shape). Half the change in each element's spin–orbit energy is Ba +0.00, Sr +0.00, Mn +0.56, O −0.03. That splits what two elements cause together equally between them, and would add up to the first part if second order were exact.", "Orbital moments are means over a site's atoms, projected on orthogonalised (Löwdin) atomic orbitals, in second variation, and positive where parallel to the atom's spin.", "The dipolar part is summed over the spin density of the run without spin–orbit coupling. It leaves out each atom's field on itself, taking an atom to be all the points that lie nearest to it. With touching spheres as the atoms, it would be +0.02 meV per magnetic atom, in place of +0.00.", "In its projected form, r²SCAN sees the spin density only along the direction that is being tested, so a tilt of the spins away from that direction has no exchange field.", "The finest k-mesh has 600 points, with a smearing of 0.05 eV. The directions are compared by their free energies at that smearing. The PAW data and the cutoff, of 594 eV, are the defaults of the DFT code."]}, "run_times": {"this_property": ["r²SCAN single point (18 atoms, 75 k-points, spin-polarised): 14 s on 4 vCPUs (Intel Xeon).", "NumPy and SciPy, dipolar sum over the spin density: 13 s on 4 vCPUs (Intel Xeon).", "r²SCAN single point with force-theorem magnetic anisotropy, continued from the converged state (18 atoms, 75 k-points, 600-point k-mesh for the non-self-consistent bands, spin-polarised): 3.5 min on 4 vCPUs (Intel Xeon).", "Together these used 16 vCPU-minutes."]}}